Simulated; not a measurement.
{"formula": "ZrNbGa6", "space_group": "P4/mmm", "property": "orbital make-up of the electronic states", "method": {"name": "r²SCAN, with Löwdin's projections of the states", "program": "our DFT code", "known_error": "In our tests on 61 crystals, our DFT code and VASP agreed within 0.05 eV on a centre and 1 point on a share nine times in ten, but another choice of orbitals often changes a share by 10 to 60% of itself, and typically moves a centre by 0.1 eV, or by 0.3 for an early metal's d and 0.7 for a metal's p."}, "notes": ["Our DFT code projects the states on free atoms' orbitals, made orthogonal by Löwdin's method, and our own script averages over energy, so counts and shares are approximate.", "A shell's centre is the mean energy of the middle 80% of its filled states, over all its element's atoms, and its marks are the means around their 10% and 90% points. Its count includes its share of the bonds, so a formally empty shell has one too.", "Energies are from the Fermi level, and states are counted down to −17 eV. A shell may have gaps between its marks, so its centre is a mean and needn't be a level. Weight in a distant band can pull a mark far out, and the centre too.", "Densities of states are of both spins, and are converged to about 5%, except beside narrow peaks and in dips. Those at the Fermi level are averaged over about 0.1 eV, so beside a steep edge they take in its tail.", "The rest of the states lies in shells that aren't named, such as most elements' outer s, or in no orbital, as between the atoms. Most metals' empty p shells aren't projected on, so their neighbours' counts and shares take in part of that weight."], "structure": {"cell": {"a": 3.83, "c": 8.944}, "sites": [["Zr", "1a", 0, 0, 0], ["Nb", "1d", 0.5, 0.5, 0.5], ["Ga", "1b", 0, 0, 0.5], ["Ga", "1c", 0.5, 0.5, 0], ["Ga", "4i", 0, 0.5, 0.2556]], "relaxed_in": "r²SCAN", "starting_structure": "a calculated one, made by putting other elements into a structure from the Materials Project or the Crystallography Open Database and relaxing it with the learned potential PET-OMat"}, "values": {"filled_shells": {"Zr 4d": {"electrons_per_atom": 3.4, "centre_eV": -2.31, "lower_mark_eV": -6.4, "upper_mark_eV": -0.6}, "Nb 4d": {"electrons_per_atom": 4.5, "centre_eV": -2.44, "lower_mark_eV": -6.3, "upper_mark_eV": -0.7}, "Ga 4s": {"electrons_per_atom": 1.0, "centre_eV": -6.59, "lower_mark_eV": -10.2, "upper_mark_eV": -2.8}, "Ga 4p": {"electrons_per_atom": 2.0, "centre_eV": -3.92, "lower_mark_eV": -8.9, "upper_mark_eV": -1.2}}, "states_at_the_fermi_level_per_eV_per_atom": 0.17, "mean_states_per_eV_per_atom_in_ranges_from_the_fermi_level": {"−1.5 to 0 eV": 0.4, "−0.3 to 0 eV": 0.18, "0 to 0.3 eV": 0.17, "0 to 1.5 eV": 0.35}, "shares_at_the_fermi_level_percent": {"Nb 4d": 35, "Zr 4d": 30, "Ga 4p": 29, "Ga 4s": 3, "the rest": 2}, "states_at_the_fermi_level_per_eV_per_atom_of_its_element": {"Zr 4d": 0.4, "Nb 4d": 0.47, "Ga 4s": 0.007, "Ga 4p": 0.065}}, "ground_state": {"method": "r²SCAN", "program": "our DFT code", "energy_above_hull_meV_per_atom": 4, "magnetic_order": "none"}, "notes_on_the_results": {"notes": ["Within 1.5 eV of the Fermi level the density of states, per eV and atom and averaged over about 0.1 eV, is highest (0.71) at +1.45 eV. Within 1.5 eV of the Fermi level it is lowest (0.17) at +0.10 eV."]}, "run_times": {"this_property": ["Our DFT code, r²SCAN single point with density of states (8 atoms, 324 k-points, 2,312-point k-mesh for the density of states): 13 s on 16 vCPUs (AMD EPYC)."]}}